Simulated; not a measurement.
{"formula": "Sr2CaP2", "space_group": "Ibam", "property": "point defect", "of": {"defect": "S on P's site"}, "method": {"name": "HSE06 supercell at one k-point, with the atoms held where r²SCAN+rVV10 left them after a search in PBEsol, and corrected for its size", "program": "VASP 6.6.1, with our DFT code for the band gap and the permittivities, and pydefect 0.10.1 for the correction"}, "notes": ["Charges from +1 to −1 were calculated, in a supercell of 50 atoms whose images lie 11.9 Å apart. There, at one mean-value k-point, away from Γ, VASP relaxed eleven defect structures with PBEsol, and then, with r²SCAN+rVV10, the best at each charge that the defect held. A relaxation stops, often at its first step in the second functional, once it is predicted to gain under 4 meV more in the first or 8 meV in the second, and that gain is counted. One that runs out of steps may have up to 50 meV left. The size correction (after Kumagai and Oba) uses a static permittivity of 11 to 43 by axis.", "Only the nearest neighbours are listed, so longer bonds may be left out.", "The remaining notes are on the crystal's structure and ground state.", "The gap in r²SCAN+rVV10 is typically 20 to 30% too narrow, by our tests."], "caution": "Some of these results are doubtful; see the notes after them.", "structure": {"cell": {"a": 7.665, "b": 11.888, "c": 6.544}, "sites": [["Sr", "8j", 0.1401, 0.3535, 0], ["Ca", "4a", 0, 0, 0.25], ["P", "8j", 0.2471, 0.1105, 0]], "relaxed_in": "r²SCAN+rVV10", "starting_structure": "a calculated one from the Alexandria database"}, "values": {"host_band_gap_eV": 1.96, "stable_charges": [1, 0], "transition_levels": [{"charges": "+1/0", "above_valence_band_eV": null, "below_conduction_band_eV": null}]}, "ground_state": {"method": "r²SCAN+rVV10", "program": "our DFT code", "energy_above_hull_meV_per_atom": 49, "magnetic_order": "none"}, "notes_on_the_results": {"notes": ["VASP then ran HSE06 on three of the defect's structures and on the perfect cell, with the atoms held. Those are the states that were stable in r²SCAN or might become so, and the hybrid hasn't tested any other charge. The valence-band top is the perfect cell's highest level, moved by r²SCAN's step from its k-point to the true top, and the gap of 2.0 eV is HSE06's by our DFT code.", "A carrier that is widely spread in r²SCAN isn't shown to be localised in the hybrid. In so small a cell its exchange with itself and the size correction then make its level too deep, so that isn't settled.", "As the Fermi level rises through the gap, the defect's charge goes from +1 to 0. (+1/0) isn't settled, and came out 1.79 eV above the valence-band top and 0.18 eV below the conduction-band bottom. No negative state was found to be stable in the gap (though the crossing (0/−1) lies only 0.34 eV inside the conduction band).", "Counting from the valence-band top, the study from r²SCAN+rVV10's energies, in the same gap, has (+1/0) not settled.", "At a charge of +1, it has 2 Ca at 2.80 Å and 4 Sr at 3.02 to 3.58 Å, where P had 2 Ca at 2.83 Å and 5 Sr at 3.00 to 3.41 Å (of which 1 Sr is now 3.62 Å away). At a charge of 0, with one unpaired electron and 69% of the atoms' spin on two Sr and two Ca, it has 2 Ca at 2.86 Å and 5 Sr at 2.92 to 3.56 Å, where P had 2 Ca at 2.83 Å and 5 Sr at 3.00 to 3.41 Å.", "At a charge of 0 the structure wasn't relaxed in the hybrid, and may spread the electron too far in so polar a crystal, so its level may be deeper.", "At a charge of −1 the extra electrons spread widely from each of the search's usual starting structures that settled in PBEsol, whose conduction band lies too low. A DX centre isn't ruled out."], "on_the_method": {"known_error": "Twenty donors' levels were 0.13 eV from measured ones on average, but the eight deeper than 0.1 eV were 0.3 off and the worst 1.2."}}, "run_times": {"this_property": ["Our DFT code, r²SCAN single point, 2 runs (10 atoms): 6 s (32 k-points) and 10 s (144 k-points) on 4 vCPUs (AMD EPYC).", "Our DFT code, r²SCAN single point with band energies, 3 runs (10 atoms): from 7 s (32 k-points, bands at 4 k-points) to 14 s (32 k-points, bands at 63 k-points) on 4 vCPUs, summing to 33 s.", "Our DFT code, HSE06 single point with band energies (10 atoms, 32 k-points, bands at 1 k-point): 48 s on 16 vCPUs (Intel Xeon).", "Our DFT code, r²SCAN DFPT Γ-point phonons, permittivity and Born charges with their ground state (10 atoms, 48 k-points, further k-points of its own for the field's response): 56 s on 16 vCPUs (AMD EPYC).", "Our DFT code, r²SCAN DFPT Γ-point phonons with their ground state (10 atoms, 240 k-points): 97 s on 16 vCPUs (Intel Xeon).", "pydefect, finite-size charge corrections, 19 runs: 2 to 3 s each on 4 vCPUs, summing to 43 s.", "Its runs, timed or not, include those on the perfect crystal, and the semilocal search for the defect's structures."]}}